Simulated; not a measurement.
{"formula": "ZrTa3C4", "space_group": "I4/mmm", "property": "relaxed structure and formation energy", "method": {"name": "r²SCAN", "program": "dft", "known_error": "On alloys and other crystals with few anions or none in our tests, it missed measured formation enthalpies by 0.05 eV per atom and volumes by 1.5% on average. Its competing phases and elements may have used any of our builds. Put on one zero, their energies agreed within 0.13 meV per atom in nine of ten, but about one magnetic run in fifty ended in another state."}, "notes": ["A learned potential took the relaxation's first steps, and DFT finished it. No distortion of lower symmetry was looked for, except any that an order of spins or orbitals brings, so the crystal may be unstable against one.", "The values with spin–orbit coupling rest on a further run, with no atom moved. All the others leave it out.", "The hull is built from a list of measured and predicted phases of these elements, in the same method. Most of those were relaxed by a learned potential and then loosely by DFT, which in a few left the potential's cell as it was.", "In our tests the cohesive energies of 22 transition metals missed by 0.4 eV per atom on average, and a compound carries its elements' errors in proportion.", "The states at the Fermi level are averaged over about 0.1 eV.", "A label such as Ta1 counts that element's sites, in the structure's order.", "The formation energy is relative to ω-Zr (lower in r²SCAN than its usual form), bcc Ta and graphite."], "structure": {"cell": {"a": 4.518, "c": 9.025}, "sites": [["Zr", "2a", 0, 0, 0], ["Ta", "2b", 0, 0, 0.5], ["Ta", "4d", 0, 0.5, 0.25], ["C", "4c", 0, 0.5, 0], ["C", "4e", 0, 0, 0.2532]], "relaxed_in": "r²SCAN", "before_relaxation": {"source": "a calculated one, made by putting other elements into a structure from the Materials Project or the Crystallography Open Database and relaxing it with the learned potential PET-OMat", "space_group": "I4/mmm", "cell": {"a": 4.528, "c": 9.058}, "sites": [["Zr", "2a", 0, 0, 0], ["Ta", "2b", 0, 0, 0.5], ["Ta", "4d", 0, 0.5, 0.25], ["C", "4c", 0, 0.5, 0], ["C", "4e", 0, 0, 0.2532]]}}, "values": {"formation_energy_eV_per_atom": -0.776, "energy_above_hull_meV_per_atom": 17, "cohesive_energy_eV_per_atom": 8.28, "band_gap_eV": 0.0, "states_at_fermi_level_per_eV_per_atom": 0.29, "unenhanced_sommerfeld_coefficient_mJ_per_K2_per_mol_of_atoms": 0.69, "density_g_per_cm3": 12.3, "volume_Å3_per_atom": 11.51, "magnetic_order": "none", "formation_energy_with_spin_orbit_eV_per_atom": -0.769, "band_gap_with_spin_orbit_eV": 0.0, "states_at_fermi_level_with_spin_orbit_per_eV_per_atom": 0.3, "dimensions_of_bonding": 3, "is_polar": false, "nearest_neighbours_Å": {"Ta–C": 2.23, "Zr–C": 2.26}, "neighbours": {"Zr": "6 C (4 at 2.26 and 2 at 2.29 Å) and 12 Ta at 3.19 Å [ZrC₆ octahedron]", "Ta1": "6 C (2 at 2.23 and 4 at 2.26 Å), 8 Ta at 3.19 Å and 4 Zr at 3.19 Å [TaC₆ octahedron]", "Ta2": "6 C at 2.26 Å, 4 Zr at 3.19 Å and 8 Ta at 3.19 Å [TaC₆ octahedron]", "C1": "4 Ta at 2.26 Å and 2 Zr at 2.26 Å", "C2": "5 Ta (1 at 2.23 and 4 at 2.26 Å) and 1 Zr at 2.29 Å"}, "lowest_mixture_of_other_formulas": [{"formula": "TaC", "space_group": "Fm-3m", "share_of_atoms": 0.5, "formation_energy_eV_per_atom": -0.688, "structure_is_from": "the Materials Project"}, {"formula": "ZrTaC2", "space_group": "R-3m", "share_of_atoms": 0.5, "formation_energy_eV_per_atom": -0.897, "structure_is_from": "the Materials Project"}], "energy_above_that_mixture_meV_per_atom": 17}, "notes_on_the_results": {"notes": ["Through its 6 C, Zr shares edges with 12 Ta, and corners with 4 Zr (Zr–C–Zr 180°) and 2 Ta. Through its 6 C, Ta1 shares edges with 4 Zr and 8 Ta, and corners with 2 Zr and 4 Ta (Ta–C–Ta 180°). Through its 6 C, Ta2 shares edges with 4 Zr and 8 Ta, and corners with 6 Ta (Ta–C–Ta 179 to 180°).", "Another structure of this formula, one from Alexandria in space group Pm-3m, lies 8 meV per atom above the crystal.", "No lower state came from starting with parallel spins."]}, "run_times": {"relaxation_and_ground_state": ["The learned potential PET-MAD, first guess at the structure, which DFT may not use (8 atoms): 13 s on 4 vCPUs (AMD EPYC).", "r²SCAN single point, 5 runs (8 atoms): from 4 s (400 k-points, spin-polarised, light settings) to 26 s (972 k-points) on 4 vCPUs, summing to 82 s.", "r²SCAN relaxation, 2 runs (8 atoms): 10 s (972 k-points, 4 steps) and 21 s (400 k-points, 5 steps) on 4 vCPUs.", "r²SCAN single point with band energies (8 atoms, 432 k-points, bands at 210 k-points): 7 s on 16 vCPUs (Intel Xeon).", "r²SCAN single point with density of states (8 atoms, 245 k-points, 1,960-point k-mesh for the density of states): 14 s on 4 vCPUs (Intel Xeon Platinum 8259CL).", "r²SCAN+SOC single point with density of states (8 atoms, 245 k-points, 1,960-point k-mesh for the density of states): 3 s on one H100 GPU.", "Together these used 11 vCPU-minutes and 3 s of an H100."]}}